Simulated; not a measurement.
{"formula": "Pa2PuS6", "space_group": "C2/m", "property": "orbital make-up of the electronic states", "method": {"name": "r²SCAN+rVV10, with Löwdin's projections of the states", "program": "our DFT code", "known_error": "In our tests on 61 crystals, our DFT code and VASP agreed within 0.05 eV on a centre and 1 point on a share nine times in ten, but another choice of orbitals often changes a share by 10 to 60% of itself, and typically moves a centre by 0.1 eV, or by 0.3 for an early metal's d and 0.7 for a metal's p."}, "notes": ["Our DFT code projects the states on free atoms' orbitals, made orthogonal by Löwdin's method, and our own script averages over energy, so counts and shares are approximate.", "A shell's centre is the mean energy of the middle 80% of its filled states, over all its element's atoms, and its marks are the means around their 10% and 90% points. Its count includes its share of the bonds, so a formally empty shell has one too.", "Energies are from the Fermi level, and states are counted down to −12 eV, or −17 for Pa 6d, Pu 6d and S 3p. A shell may have gaps between its marks, so its centre is a mean and needn't be a level. Weight in a distant band can pull a mark far out, and the centre too.", "In reality the 5f states of Pa and Pu are much changed by spin–orbit coupling and by correlation, which are left out, so their figures are only a rough guide.", "Densities of states are of both spins, and are converged to about 5%, except beside narrow peaks and in dips. Those at the Fermi level are averaged over about 0.1 eV, so beside a steep edge they take in its tail.", "The rest of the states lies in shells that aren't named, such as most elements' outer s, or in no orbital, as between the atoms. Most metals' empty p shells aren't projected on, so their neighbours' counts and shares take in part of that weight.", "The d shells of Pa and Pu are wide enough to take in part of the neighbours' states, so their weight in the filled states and at the Fermi level can be too high.", "The remaining notes are on the crystal's structure and ground state.", "Few compounds of Pa have been made, so a missing competing phase is likelier than usual.", "A partly filled 5f shell has several states in r²SCAN, and a calculation can end in one that is up to 0.1 eV per atom above the lowest, with another gap and another ranking of the magnetic orders.", "The ground state's moments on protactinium and plutonium are the spins alone, without the orbital moments that spin–orbit coupling brings. The real moments on protactinium and plutonium, and their order, may be quite different, or they may vanish.", "r²SCAN puts the filled 5f levels of protactinium and plutonium too high and the empty ones too low, which can close a gap, and then makes its magnetic order unreliable.", "r²SCAN+rVV10 can give a metal moments that are too large, or that the real one lacks, and can choose the wrong order."], "caution": "The crystal's structure or ground state is in some doubt; see the notes after the results.", "values": {"filled_shells": {"Pa 6d": {"electrons_per_atom": 2.5, "centre_eV": null, "lower_mark_eV": null, "upper_mark_eV": -3.0}, "Pa 5f": {"electrons_per_atom": 1.7, "centre_eV": -2.06, "lower_mark_eV": -3.7, "upper_mark_eV": -0.1}, "Pu 6d": {"electrons_per_atom": 1.9, "centre_eV": null, "lower_mark_eV": null, "upper_mark_eV": -2.7}, "Pu 5f": {"electrons_per_atom": 5.3, "centre_eV": -1.09, "lower_mark_eV": -2.5, "upper_mark_eV": -0.5}, "S 3p": {"electrons_per_atom": 4.4, "centre_eV": -3.41, "lower_mark_eV": -4.7, "upper_mark_eV": -2.4}}, "states_at_the_fermi_level_per_eV_per_atom": 0.68, "mean_states_per_eV_per_atom_in_ranges_from_the_fermi_level": {"−1.5 to 0 eV": 0.45, "−0.3 to 0 eV": 0.38, "0 to 0.3 eV": 0.49, "0 to 1.5 eV": 1.92}, "shares_at_the_fermi_level_percent": {"Pa 5f": 92, "Pu 5f": 3, "S 3p": 2, "Pa 6d": 2, "Pu 6d": 1, "the rest": 1}, "states_at_the_fermi_level_per_eV_per_atom_of_its_element": {"Pa 6d": 0.046, "Pa 5f": 2.81, "Pu 6d": 0.06, "Pu 5f": 0.21, "S 3p": 0.017}}, "structure": {"cell": {"a": 13.462, "b": 4.083, "c": 9.194, "beta": 98.23}, "sites": [["Pa", "4i", 0.3365, 0, 0.6671], ["Pu", "2a", 0, 0, 0], ["S", "4i", 0.0333, 0, 0.3098], ["S", "4i", 0.2994, 0, 0.3661], ["S", "4i", 0.3599, 0, 0.9529]], "relaxed_in": "r²SCAN+rVV10", "starting_structure": "a calculated one from the Alexandria database"}, "ground_state": {"method": "r²SCAN+rVV10", "program": "our DFT code", "energy_above_hull_meV_per_atom": 134, "magnetic_order": "ferromagnetic", "kind_of_order_is_decided_in_this_method": false}, "notes_on_the_results": {"notes": ["Part of Pa 6d lies far down, among the s bands, which pull its lower mark down to −13.3 eV, and can pull its centre too, which comes out at −5.46 eV, so neither is given as a value.", "Part of Pu 6d lies far down, among the s bands, which pull its lower mark down to −12.9 eV, and can pull its centre too, which comes out at −5.29 eV, so neither is given as a value.", "Within 1.5 eV of the Fermi level the density of states, per eV and atom and averaged over about 0.1 eV, is highest (2.83) at +0.90 eV. Within 1.5 eV of the Fermi level it is lowest (0.099) at −0.30 eV.", "The remaining notes are on the crystal's structure and ground state.", "The magnetic order is undecided, since the lowest states are too close to rank with confidence."]}, "run_times": {"this_property": ["Our DFT code, r²SCAN+rVV10 single point with density of states (9 atoms, 324 k-points, 2,312-point k-mesh for the density of states, spin-polarised): 2.7 min on 16 vCPUs (Intel Xeon)."]}}